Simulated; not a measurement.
{"formula": "Zr(O2)(SO4)", "space_group": "Pnma", "property": "spin–orbit splittings at the band edges", "method": {"name": "r²SCAN with spin–orbit coupling", "program": "dft", "known_error": "In our tests on 11 semiconductors with no atom heavier than tellurium, r²SCAN's split-off energies were typically 5% under the measured ones (in Carrier and Wei, arXiv:cond-mat/0403409), while its gaps are usually too narrow, and its spin splittings have had only one test against measurement (Sakano et al., arXiv:1205.3005)."}, "notes": ["The bands, and so the gap, were made self-consistent with spin–orbit coupling, with no atom moved.", "The crystal has an inversion, which with time reversal keeps every level twofold, so no band's spins are split.", "Coordinates of k are in the reciprocal axes of the conventional cell.", "The remaining notes are on the crystal's structure and ground state.", "The gap in r²SCAN is typically 20 to 30% too narrow, by our tests."], "structure": {"cell": {"a": 11.405, "b": 5.681, "c": 6.858}, "sites": [["Zr", "4c", 0.0705, 0.25, 0.1661], ["S", "4c", 0.3557, 0.25, 0.9544], ["O", "4c", 0.2525, 0.25, 0.0811], ["O", "4c", 0.4622, 0.25, 0.0749], ["O", "8d", 0.053, 0.0005, 0.9356], ["O", "8d", 0.1469, 0.5387, 0.331]], "relaxed_in": "r²SCAN", "starting_structure": "a calculated one from the Alexandria database"}, "values": {"r²SCAN_gap_without_the_coupling_eV": 2.84, "r²SCAN_gap_with_the_coupling_eV": 2.85, "valence_top_at": "near k = (0, 0, 0.46)", "conduction_bottom_at": "near k = (0, 0, 0.46)", "valence_spin_splitting_meV": 0, "valence_spin_splitting_coefficient_α_eV_Å": 0, "conduction_spin_splitting_meV": 0, "conduction_spin_splitting_coefficient_α_eV_Å": 0}, "ground_state": {"method": "r²SCAN", "program": "dft", "energy_above_hull_meV_per_atom": 91, "magnetic_order": "none"}, "notes_on_the_results": {"notes": ["Without the coupling, neither edge is a threefold level that lies clear of the other bands, so no split-off energy is given."]}, "run_times": {"this_property": ["r²SCAN+SOC single point with band energies (32 atoms, 24 k-points, with a search for the band edges over many further k-points): 22 s on 16 vCPUs (AMD EPYC)."]}}